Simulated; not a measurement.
{"formula": "AlSb", "space_group": "F-43m", "property": "surface energy and band edges", "of": {"face": "(3 3 1)", "terminations": ["Sb, with Al at 0.35 Å beneath it as cut", "Al, with Sb at 0.35 Å beneath it as cut"]}, "method": {"name": "r²SCAN+rVV10 on a slab", "program": "dft"}, "notes": ["The cut breaks 7.3 Al–Sb (2.67 Å) bonds per nm², for the two new faces together.", "The slab's two sides differ, so its energy and stress are their means, and any pair of numbers is in the order of the terminations.", "The slab is bare and stoichiometric. A learned potential (PET-OMat) chose its cut.", "The values leave out spin–orbit coupling.", "The remaining notes are on the crystal's structure and ground state.", "The gap in r²SCAN+rVV10 is typically 20 to 30% too narrow, by our tests.", "With spin–orbit coupling a gap in r²SCAN+rVV10 is usually too narrow, so it needn't be nearer the real one than the gap without."], "caution": "Some of these results are doubtful; see the notes after them.", "values": {"mean_surface_energy_J_per_m2": null, "ionisation_energy_eV": null, "electron_affinity_eV": null}, "structure": {"cell": {"a": 6.159}, "sites": [["Al", "4a", 0, 0, 0], ["Sb", "4c", 0.25, 0.25, 0.25]], "relaxed_in": "r²SCAN+rVV10", "starting_structure": "a measured one from the Crystallography Open Database", "slab": {"atoms": 30, "thickness_A": 21.2, "surface_cell": {"a": 4.35, "b": 9.74, "gamma": 77.1}}}, "measured": ["The measured ionisation energy is 5.22 eV, on the (110) face, from the photoelectric threshold, on a cleaved single crystal (Fischer, Physical Review, 1965).", "The measured electron affinity is 3.6 eV, on the (110) face, from photoelectric threshold and band gap, on a cleaved single crystal (Fischer, Physical Review, 1965).", "A measured value depends on the face, and on how clean and flat the surface was."], "ground_state": {"method": "r²SCAN+rVV10", "program": "dft", "energy_above_hull_meV_per_atom": 0, "magnetic_order": "none"}, "notes_on_the_results": {"notes": ["As cut, the slab has an electric field inside, from a polar cut or from charge that passes between its sides, and it wasn't relaxed. Another termination of this face needn't have one. Such a field tilts a slab's levels, and makes its energy depend on its thickness. So its figures are unreliable, and none is given as a value."], "on_the_method": {"known_error": "None applies, since it gives no value."}}, "run_times": {"this_property": ["The learned potential PET-OMat, first guess at the structure, which DFT may not use (2 atoms): 10 s on 4 vCPUs (AMD EPYC).", "The learned potential PET-OMat, screening and relaxations of candidate slabs, 4 runs (at most 128 atoms): from 21 s (1 face) to 61 s (7 faces) on 16 vCPUs (AMD EPYC), summing to 2.5 min.", "r²SCAN+rVV10 relaxation in a fixed cell, 4 runs (cell with vacuum): from 28 s (14 atoms, 12 k-points, 3 steps) to 1.9 min (20 atoms, 9 k-points, 6 steps) on 16 vCPUs, summing to 5.8 min.", "r²SCAN+rVV10 single point, 12 runs: from 4 s (2 atoms, 175 k-points) to 87 s (4 atoms, 1,976 k-points) on 4 vCPUs, summing to 5.7 min.", "r²SCAN+rVV10 single point, 12 runs: from 17 s (2 atoms, 3,588 k-points) to 11 min (60 atoms, 42 k-points, cell with vacuum) on 16 vCPUs, summing to 29 min.", "r²SCAN+rVV10 single point with band energies, 2 runs (cell with vacuum): 74 s (20 atoms, 35 k-points, bands at 26 k-points) and 2.1 min (28 atoms, 25 k-points, bands at 16 k-points) on 16 vCPUs (Intel Xeon).", "r²SCAN+rVV10 single point with band energies, 2 runs (2 atoms, bands at 1 k-point): 3 s (6×6×6 k-mesh) and 3 s (5×5×5 k-mesh) on 4 vCPUs (Intel Xeon).", "HSE06 single point with band energies (2 atoms, 6×6×6 k-mesh, bands at 3 k-points): 43 s on 16 vCPUs (Intel Xeon).", "HSE06 single point, 2 runs (cell with vacuum): 79 s (14 atoms, 12 k-points) and 3.3 min (20 atoms, 9 k-points) on 16 vCPUs.", "Together these used 13 vCPU-hours.", "These runs were for 6 cuts of its faces together."]}}